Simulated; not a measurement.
{"property": "binding energies and charge levels of a defect pair", "host": "wurtzite GaN", "formula": "GaN", "space_group": "P6_3mc", "defect": "O on a site of N next to Zn on a site of Ga", "symbol": "O_N–Zn_Ga", "method": "The defects' values and the gaps are calculated by DFT, and not measured. The main ones are the hybrid HSE06's, with r²SCAN's beside them where those were obtained. The program is the DFT code, a plane-wave PAW code, at 420 eV, with one mean-value k-point in each supercell. In every functional the cell is held at r²SCAN's lattice, and the host's sites and the distances between them are r²SCAN's. At each charge r²SCAN relaxed many starts in the small cell (sites, bonds made or broken, spins and random moves), and the best of those in the main cell. HSE06 then relaxed the best few at the charges that might be stable, with further starts where a carrier might settle on one atom. Charged cells have Kumagai and Oba's correction (Phys. Rev. B 89, 195205), by our own code, with the static permittivity. Band edges are the perfect crystal's in the same functional, a hybrid's from a coarse mesh plus r²SCAN's change to a fine one, and they aren't shifted to the measured gap. As a check of the size, r²SCAN's lowest structures were relaxed again in the large cell. There is no spin–orbit coupling, dispersion term or vibrational energy. Each run's spin is collinear and fixed. Open shells with no net spin were tried only on dangling bonds in a covalent crystal, or where some moments had turned over by themselves. Holes on separate anions were mostly tried only with parallel spins, so their net spin is undecided.", "known_error": "Against 60 measured levels of pairs, most of them in Si and none a deep one in an oxide, this method's HSE06 missed by 0.09 eV on average and by at most 0.42, so close levels or spins may be in the wrong order, and 14 of the 60 came out metastable or at or beyond a band's edge. Against 18 measured binding energies HSE06 missed by 0.21 eV on average and by at most 0.74, nearly always binding too strongly. Other functionals' values weren't checked against measurements. Levels in wide-gap oxides and nitrides are probably less sure, since they move with the share of exact exchange. The large cell moved about 95% of r²SCAN's levels and bindings by 0.09 eV or less, though it tends to move a layered host's further. Searching 61 defects again, with three times the random moves, found a lower state in HSE06 for 5 of them, by 0.2 to 0.5 eV, and at 7 of 183 stable charges.", "definitions": "The two parts are nearest neighbours of their kinds of site, and an interstitial lies beside its partner or on an atom beside it. A binding energy is the separate parts' energy less the pair's, so it's positive where they attract. At a fixed charge the parts share it in the cheapest way that their counted states allow, which may leave a hole (h⁺) or an electron (e⁻) to the crystal. At a given Fermi level each has its own stable charge, and electrons come and go at that level. A neutral defect is the lowest of its neutral state and its charged ones with their carriers given to the crystal, at the band's edge or self-trapped. Each charge has the lowest sites, shape and spin that were found for it, so a level may join states on unlike sites. Levels are thermodynamic. Stable charges, structures and unlabelled values are HSE06's. A level at or just beyond an edge is of a localised state, and may lie inside the real gap, above all where HSE06's is too narrow. Another functional's values are for the same charges, from its own valence band, and may lie outside its own gap. They're left out where no such state was obtained in it, or its lowest isn't counted. A state isn't counted if a carrier has over 30% of its weight spread on the far half of the atoms, so shallow, hydrogen-like levels are missing, and such a donor or acceptor shows as charged across the gap. Nor is one in which the host breaks down at an extreme charge, by joining its anions with more holes than the parts bring or by further atoms leaving their sites, though most that have a milder charge's shape do count, as do most pairs with v_O at +2. Such states weren't searched in full. A state's energy is its cell's less the perfect cell's, with its electrons exchanged at the valence band's top and no reservoir for its atoms. Its nearest atoms are in Å from its middle. An atom's moment is the spin in its share of the cell, which can be a neighbour's dangling bond's. A small v is a vacancy.", "notes_with_values_in_HSE06_unless_they_name_another_method": [], "band_gap_eV": {"HSE06": 3.2, "r2SCAN": 2.35}, "binding_energies": {"at_fixed_charge": [{"reaction": "O_N(+1) + Zn_Ga(-1) → O_N–Zn_Ga(0)", "binding_eV": {"HSE06": 0.87, "r2SCAN": 0.85, "r2SCAN_in_the_large_cell": 0.85}}], "by_fermi_level_in_HSE06": [{"fermi_level": "the valence band's top", "reaction": "O_N(+1) + Zn_Ga(0) + e⁻ → O_N–Zn_Ga(0)", "binding_eV": {"HSE06": 0.54}}, {"fermi_level": "mid-gap", "reaction": "O_N(+1) + Zn_Ga(-1) → O_N–Zn_Ga(0)", "binding_eV": {"HSE06": 0.87}}, {"fermi_level": "the conduction band's bottom", "reaction": "O_N(+1) + Zn_Ga(-1) → O_N–Zn_Ga(0)", "binding_eV": {"HSE06": 0.87}}], "between_neutral_defects_in_HSE06": {"binding_eV": {"HSE06": 3.73}, "with_their_carriers_in_the_crystal": ["O_N(+1)"]}, "further_apart_in_r2SCAN": {"charge": 0, "about": "Some pairings beyond nearest neighbours, on the nearest pair's kinds of site, each relaxed once at its spin, with no search. A negative energy means that it's bound more strongly.", "pairings": [{"sites_apart_Å": 3.23, "energy_above_the_nearest_pair_eV": {"r2SCAN": 0.43}}, {"sites_apart_Å": 3.73, "energy_above_the_nearest_pair_eV": {"r2SCAN": 0.48}}, {"sites_apart_Å": 3.74, "energy_above_the_nearest_pair_eV": {"r2SCAN": 0.48}}, {"sites_apart_Å": 4.54, "energy_above_the_nearest_pair_eV": {"r2SCAN": 0.48}}, {"sites_apart_Å": 4.54, "energy_above_the_nearest_pair_eV": {"r2SCAN": 0.49}}]}}, "stable_charges_in_HSE06": [0], "charge_transition_levels": [], "parts_alone": {"O_N": {"stable_charges_in_HSE06": [1], "charge_transition_levels": []}, "Zn_Ga": {"stable_charges_in_HSE06": [0, -1], "charge_transition_levels": [{"transition": "(0/-1)", "above_valence_band_eV": {"HSE06": 0.34, "r2SCAN": 0.2, "r2SCAN_in_the_large_cell": 0.19}, "below_conduction_band_in_HSE06_eV": 2.86}]}}, "states": [{"method": "HSE06", "charge": 0, "stable_for_fermi_levels_eV": [0.0, 3.2], "net_spin_μB": 0, "structure": "One O lies on a 4-fold site of N, with 3 Ga at 1.96 to 1.98 Å and 1 Zn at 2.20 Å. One Zn lies on a 4-fold site of Ga, with 3 N at 1.98 to 1.99 Å and 1 O at 2.20 Å. Those two atoms are 2.20 Å apart.", "energy_eV": {"HSE06": 282.199}, "of_which_Kumagai_Oba_correction_eV": 0, "nearest_atoms": ["O -0.90 -0.52 -0.36", "Zn 0.90 0.52 0.36", "Ga -0.80 -2.35 0.33", "Ga -2.44 0.48 0.33", "Ga -0.79 -0.46 -2.34", "N 2.44 -0.50 -0.34", "N 0.79 2.37 -0.34", "N 0.79 0.46 2.35"]}], "search": {"charges_tried": [-2, -1, 0, 1, 2], "r2SCAN_relaxations_in_the_small_cell": 259, "r2SCAN_relaxations_in_the_main_cell": 15, "HSE06_relaxations": 4}, "host_crystal": {"lattice": "relaxed in r²SCAN", "primitive_cell_Å": ["3.1830 0.0000 0.0000", "-1.5915 2.7566 0.0000", "0.0000 0.0000 5.1833"], "atoms_Å": ["Ga 0.0000 1.8377 0.0001", "Ga 1.5915 0.9189 2.5917", "N 0.0000 1.8377 1.9530", "N 1.5915 0.9189 4.5447"], "static_permittivity_in_r2SCAN_xx_yy_zz": [9.6, 9.6, 10.6], "supercells": {"small": {"atoms": 72, "nearest_image_Å": 9.9}, "main": {"atoms": 156, "nearest_image_Å": 12.6, "matrix": [[3, -1, 1], [-2, -3, 2], [1, -2, -2]], "k_point": [0.23, 0.27, 0.25]}, "large": {"atoms": 312, "nearest_image_Å": 16.4}}}, "run_times": ["search of many r²SCAN relaxations, four at a time, in the small cell, 9 runs (72 atoms): 559 to 1,157 s each on 16 vCPUs (AMD EPYC).", "r²SCAN relaxation, in the main cell, 22 runs: 49 to 187 s each on 8 vCPUs (AMD EPYC).", "HSE06 band edges, in the primitive cell (4 atoms): 11 s on 32 vCPUs (AMD EPYC).", "r²SCAN band edges, in the primitive cell, 2 runs (4 atoms): 6 to 9 s each on 32 vCPUs (AMD EPYC).", "HSE06 relaxation, in the main cell, 5 runs: 6 to 30 s each on one H100.", "r²SCAN relaxation, in the large cell: 58 s on 32 vCPUs (AMD EPYC).", "r²SCAN relaxation, in the large cell: 6 s on one H100."]}